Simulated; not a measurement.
{"formula": "La3Pt4In7", "space_group": "C2/m", "property": "plasma frequency and Fermi velocity", "method": {"name": "r²SCAN", "program": "The DFT code and BoltzTraP2 26.3.1", "known_error": "In our tests on 28 metals, its plasma frequencies missed the measured ones by 13% in the median and were mostly too high, most of all in the magnets Fe and FeSn, at 1.7 and 2.6 times the measured."}, "notes": ["BoltzTraP2 interpolated the bands from 1397 irreducible k-points. The sums over the Fermi surface are at 300 K, without spin–orbit coupling. The plasma frequency is Drude's, unscreened. All electrons are taken to have one mean free path λ, which isn't calculated. Correlations that make electrons heavier are left out."], "structure": {"cell": {"a": 16.855, "b": 4.541, "c": 10.205, "beta": 123.81}, "sites": [["La", "2a", 0, 0, 0], ["La", "4i", 0.3077, 0, 0.2986], ["Pt", "4i", 0.1184, 0, 0.8441], ["Pt", "4i", 0.3384, 0, 0.7262], ["In", "2c", 0, 0, 0.5], ["In", "4i", 0.162, 0, 0.4294], ["In", "4i", 0.3186, 0, 0.9719], ["In", "4i", 0.4944, 0, 0.7121]], "relaxed_in": "r²SCAN", "starting_structure": "a calculated one from the Alexandria database"}, "values": {"plasma_frequency_eV": 3.1, "rms_fermi_velocity_1e5_m_per_s": 4.16, "resistivity_times_mean_free_path_1e-16_ohm_m2": 23.3, "lowest_plasma_frequency_eV": 2.23, "highest_plasma_frequency_eV": 4.14, "resistivity_times_mean_free_path_along_best_axis_1e-16_ohm_m2": 14.2, "resistivity_times_mean_free_path_along_worst_axis_1e-16_ohm_m2": 38.3}, "ground_state": {"method": "r²SCAN", "program": "dft", "energy_above_hull_meV_per_atom": 10, "magnetic_order": "none"}, "notes_on_the_results": {"notes": ["The plasma frequency is 4.14 eV along b, 2.61 at 22° from [101] and 2.23 at 10° from [10−1], with a root mean square of 3.10. On their own k-mesh, these sums have 0.49 states per eV and atom at the Fermi level.", "The resistivity times λ is 14.2 × 10⁻¹⁶ Ω m² along b, 30.8 at 25° from [101] and 38.3 at 7° from [10−1], with a harmonic mean of 23.3."]}, "run_times": {"this_property": ["r²SCAN single point with band energies, 8 runs (14 atoms, 135 k-points): from 18 s (bands at 72 k-points) to 62 s (bands at 699 k-points) on 16 vCPUs (AMD EPYC), summing to 6.0 min.", "BoltzTraP2, band interpolation and Boltzmann transport, 4 runs (14 atoms): from 3 s (7 bands, 72 irreducible k-points) to 10 s (8 bands, 1,397 irreducible k-points) on 4 vCPUs (AMD EPYC), summing to 19 s.", "Together these used 96 vCPU-minutes."]}}